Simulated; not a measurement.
{"material": "amorphous SiO₂/largely crystalline HfO₂ with an oxide layer of P, at 10.9×10¹⁴ cations/cm²", "family": "thinner and thicker dipole layers between amorphous silica and largely crystalline hafnia", "design": {"dopant": "P", "codopant": null, "share": 50, "cations": 12}, "added_cations_1e14_per_cm2": {"P": 10.88}, "method": "Learned potentials made this structure. NEP89 quenched the two films, and PET-MAD relaxed them, and then, with every mass set to 25 u, melted the middle of the stack at 5000 K, held it at 3200 K for 4.5 ps, cooled it to 1400 K in 9 ps and then to 100 K, and relaxed it. r²SCAN at 500 eV (PAW, Γ point, dipole correction) then relaxed it for up to 12 steps, towards 0.12 eV/Å. Atoms tagged 0 stayed where the potentials put them, and those tagged 2 moved as one body. The undoped stacks' and crystalline oxides' values were calculated beforehand in the DFT code, with the same PAW files. A threshold shift is the vacuum step of a blank, which is the same stack with a layer of HfO₂, less this stack's. In trials with P alone, at eight cations a cell, no chain of bonds joined the silica to the hafnia in 3 of 16 cells. The shift of such a cell is that of two separate faces with the oxide between them, and not of a bonded gate stack. The blank's layer has as many cations as this one. What HSE06 adds to the blank is taken from a blank with eight. No cell was tested for whether bonds still join the silica to the hafnia.", "check_against_measurements": "At this dose the method failed its check. With La, Al and Y, mean shifts from the blank were 0.37 V off, where predicting no shift gives 0.29, though the three came out in the measured order. From the stack with no layer, which wasn't the check's zero, they were 0.20 V off. The measured values were interpolated or scaled from other doses, and the other elements and quantities are unchecked at this one. No measured shift was compared for P.", "limits": "There is no silicon channel, gate metal or fixed charge, and the layer was put at the interface by hand. The potentials have no explicit long-range electrostatics. PET-MAD's energies favour large dipoles more than r²SCAN's do, so it probably exaggerates differences between layers. The slab's free faces can set its gap. The melt's height is fixed by an assumed volume for each oxide, which the added thickness mostly repeats.", "note": "This is one small glass. Its step scatters from glass to glass by 0.6 to 1.2 V, depending on the layer, so only the mean of many is a prediction. A state's shares are as the DFT code divides it among the atoms, and another division would give other shares.", "zero_of_the_shifts": "The blank only adds HfO₂ to HfO₂, which should shift nothing, yet its vacuum step lies 0.41 ± 0.05 V from that of the stack with no layer, for an unknown cause. So the zero of these shifts is unsure by about that much, and those from the blank were mostly more negative than the measured ones.", "threshold_shift_of_all_cells_V": {"mean": -1.039, "standard_error": 0.156, "cells": 119, "mean_from_the_stack_with_no_layer": -0.634}, "r2SCAN": {"vacuum_step_hafnia_less_silica_eV": -3.08, "slab_gap_eV": 1.437, "highest_filled_state_shares": {"Si": 0.0, "O": 0.93, "Hf": 0.01, "P": 0.06}, "lowest_empty_state_shares": {"Si": 0.0, "O": 0.88, "Hf": 0.12, "P": 0.0}, "threshold_shift_V": 1.283, "largest_force_left_eV_per_angstrom": 2.089, "dopants": {"P": {"effective_coordination_number": 3.81, "oxygen_bond_angstrom": 1.545, "share_of_its_oxygens_on_Si": 0.05, "share_of_its_oxygens_on_Hf": 0.64}}, "Si_O_Si_bridges": 47, "oxygens_on_one_Si": 2, "O_O_bonds": 1}, "structure_from_the_learned_potentials": {"cell_angstrom": [10.5, 10.5, 33.0], "elements": "Si O Si O O O O Si Si Si O Si Si O O O O O Si O O O Si Si O O Si O O Si Si O Si O O O O O Si O O Si O O O O O Si Si O O O O Si Si O O O O O O Si Si O O O O Si O Si O O O Hf Hf O Hf Hf O Hf Hf O O O O O O O O O Hf Hf Hf O O O O O O O Hf Hf Hf Hf O O O O Hf O O O Hf O O Hf O O O O O Hf O O O O O Hf O O O O Hf O Hf Hf Hf Hf O O O O O Hf O P O O O P P O O P O O O O O O O P P O P O O O O P O O O O O P O O P P P O O O O O", "tags": "111110010000110110011101010101100001001110000101001011000001110010111011222111211211211111222111121211121212111112122212112122121112111112111221111111111111111111111111111111111111111111", "positions_angstrom": [[6.353, 6.748, 9.906], [9.955, 9.285, 12.575], [1.733, 4.411, 10.856], [3.421, 1.378, 12.355], [7.231, 0.257, 10.101], [4.228, 0.771, 6.259], [3.615, 0.023, 8.613], [10.051, 6.123, 10.314], [8.544, 1.323, 6.375], [1.654, 8.799, 6.879], [7.317, 7.693, 6.356], [6.32, 3.353, 6.411], [7.751, 4.399, 11.16], [7.202, 3.191, 10.236], [10.498, 6.438, 8.8], [6.819, 5.749, 11.116], [9.137, 4.803, 10.456], [3.289, 8.769, 6.71], [4.272, 9.977, 7.228], [6.599, 8.309, 10.052], [0.758, 0.862, 12.488], [10.105, 6.291, 15.545], [1.027, 1.058, 6.09], [5.83, 2.98, 9.432], [3.034, 5.487, 8.276], [4.894, 1.982, 10.279], [7.544, 6.204, 6.999], [9.259, 7.393, 10.92], [8.376, 9.32, 8.239], [4.903, 1.231, 11.738], [7.579, 2.184, 13.075], [3.107, 3.1, 7.385], [0.102, 6.146, 7.22], [7.594, 2.522, 5.826], [7.888, 10.376, 5.959], [8.64, 1.168, 12.395], [9.104, 5.886, 6.692], [1.35, 9.315, 8.421], [1.954, 1.595, 11.72], [9.752, 0.152, 10.256], [0.878, 5.746, 11.126], [2.081, 4.222, 7.92], [1.308, 1.248, 7.696], [0.946, 4.78, 6.913], [2.177, 1.953, 5.312], [1.544, 3.144, 11.798], [8.712, 1.345, 8.019], [6.602, 9.555, 11.031], [7.343, 9.203, 6.959], [6.665, 4.953, 6.418], [6.049, 1.888, 12.668], [1.139, 9.95, 5.832], [5.21, 10.151, 11.543], [3.985, 5.439, 9.575], [8.544, 0.18, 9.143], [5.803, 9.532, 7.351], [6.145, 2.661, 7.889], [0.892, 7.412, 6.571], [7.179, 6.339, 8.577], [7.906, 3.723, 12.632], [1.416, 3.816, 9.344], [9.887, 0.263, 11.908], [2.012, 0.276, 8.807], [4.918, 3.121, 5.574], [3.261, 4.916, 10.903], [10.025, 1.533, 5.73], [1.904, 0.946, 10.236], [8.877, 8.129, 12.308], [5.165, 4.415, 9.27], [3.613, 2.255, 6.085], [4.741, 6.824, 9.759], [7.49, 8.964, 12.261], [2.028, 9.678, 25.839], [9.034, 8.007, 26.969], [0.295, 5.57, 25.361], [8.695, 4.9, 21.87], [9.108, 2.682, 24.764], [7.481, 0.789, 22.486], [9.043, 4.581, 25.867], [3.878, 0.869, 22.329], [7.11, 3.888, 22.23], [7.285, 6.762, 27.097], [2.479, 9.884, 22.089], [7.305, 1.016, 24.541], [5.532, 1.615, 26.544], [3.751, 6.303, 23.408], [7.27, 8.576, 23.444], [4.237, 9.812, 16.955], [5.703, 10.267, 21.697], [1.879, 7.078, 21.189], [3.775, 0.279, 26.376], [7.276, 0.279, 26.388], [5.531, 8.015, 26.963], [4.172, 8.82, 23.452], [3.767, 3.674, 24.37], [8.681, 2.385, 22.778], [0.675, 8.949, 23.59], [3.786, 9.201, 27.679], [9.494, 7.734, 21.347], [9.035, 1.611, 26.56], [0.725, 0.287, 22.621], [5.679, 2.155, 19.366], [5.636, 7.465, 23.119], [3.795, 5.574, 25.36], [5.636, 2.148, 22.924], [2.034, 1.615, 26.542], [6.756, 5.753, 23.382], [2.023, 7.108, 25.163], [9.681, 9.224, 19.775], [3.834, 1.125, 24.546], [9.169, 10.239, 22.867], [2.145, 6.02, 18.94], [2.039, 2.677, 24.734], [5.545, 4.588, 25.856], [4.195, 1.62, 20.551], [0.274, 0.277, 26.386], [5.525, 7.107, 25.157], [3.784, 6.76, 27.1], [8.939, 2.112, 16.801], [0.28, 9.197, 27.688], [4.118, 4.151, 19.155], [9.231, 8.255, 23.335], [7.274, 9.2, 27.688], [0.158, 0.017, 20.777], [2.044, 4.585, 25.858], [0.285, 6.756, 27.106], [7.279, 3.615, 24.405], [7.3, 5.571, 25.359], [0.312, 3.689, 24.327], [5.999, 7.862, 21.082], [3.098, 9.295, 14.846], [5.533, 9.68, 25.827], [4.764, 8.13, 17.927], [0.21, 6.295, 23.367], [2.524, 4.342, 17.755], [10.298, 5.809, 21.436], [5.455, 2.688, 24.856], [2.03, 8.01, 26.968], [3.258, 8.208, 19.339], [5.72, 4.955, 20.954], [0.264, 1.17, 24.558], [9.037, 7.104, 25.161], [9.028, 9.674, 25.842], [2.443, 7.937, 23.153], [7.744, 9.725, 20.608], [6.253, 9.282, 20.615], [1.743, 5.292, 16.183], [9.6, 5.446, 19.36], [1.707, 7.343, 14.846], [7.904, 8.9, 16.719], [8.827, 1.076, 15.523], [5.64, 9.526, 19.252], [0.978, 5.122, 13.741], [1.061, 5.883, 14.975], [0.764, 8.09, 19.195], [9.743, 0.5, 18.518], [7.378, 1.281, 18.555], [2.585, 2.24, 17.718], [3.775, 7.325, 16.302], [5.056, 1.76, 17.433], [5.444, 10.297, 14.706], [8.806, 1.642, 18.312], [3.28, 7.683, 14.875], [3.469, 1.179, 15.558], [5.443, 4.951, 19.434], [7.758, 1.929, 14.688], [0.604, 3.816, 18.077], [8.907, 6.958, 13.438], [8.727, 8.67, 17.95], [2.035, 7.362, 19.647], [5.361, 6.316, 18.766], [7.612, 5.829, 15.345], [0.522, 3.972, 20.615], [7.87, 10.396, 16.244], [6.477, 3.998, 18.823], [4.215, 10.248, 15.49], [3.832, 3.627, 16.237], [4.018, 7.15, 13.74], [8.704, 6.701, 14.973], [3.773, 2.188, 16.751], [10.247, 4.078, 19.292], [7.012, 2.228, 20.93], [6.526, 8.336, 16.854], [2.1, 1.868, 22.787], [9.147, 2.913, 19.187], [8.609, 8.226, 15.473]]}, "structure_after_r2SCAN": {"cell_angstrom": [10.5, 10.5, 33.0], "elements": "Si O Si O O O O Si Si Si O Si Si O O O O O Si O O O Si Si O O Si O O Si Si O Si O O O O O Si O O Si O O O O O Si Si O O O O Si Si O O O O O O Si Si O O O O Si O Si O O O Hf Hf O Hf Hf O Hf Hf O O O O O O O O O Hf Hf Hf O O O O O O O Hf Hf Hf Hf O O O O Hf O O O Hf O O Hf O O O O O Hf O O O O O Hf O O O O Hf O Hf Hf Hf Hf O O O O O Hf O P O O O P P O O P O O O O O O O P P O P O O O O P O O O O O P O O P P P O O O O O", "tags": "111110010000110110011101010101100001001110000101001011000001110010111011222111211211211111222111121211121212111112122212112122121112111112111221111111111111111111111111111111111111111111", "positions_angstrom": [[6.33, 6.808, 9.864], [9.865, 9.373, 12.682], [1.741, 4.428, 10.814], [3.387, 1.478, 12.336], [7.182, 0.344, 10.024], [4.228, 0.771, 6.259], [3.615, 0.023, 8.613], [10.09, 6.184, 10.342], [8.544, 1.323, 6.375], [1.654, 8.799, 6.879], [7.317, 7.693, 6.356], [6.32, 3.353, 6.411], [7.746, 4.51, 11.141], [7.205, 3.289, 10.235], [10.498, 6.438, 8.8], [6.816, 5.856, 11.11], [9.164, 4.876, 10.491], [3.289, 8.769, 6.71], [4.272, 9.977, 7.228], [6.562, 8.374, 9.997], [0.734, 0.911, 12.506], [9.722, 6.786, 15.695], [1.027, 1.058, 6.09], [5.845, 3.046, 9.413], [3.034, 5.487, 8.276], [4.872, 2.086, 10.263], [7.544, 6.204, 6.999], [9.297, 7.418, 11.047], [8.376, 9.32, 8.239], [4.867, 1.328, 11.707], [7.541, 2.329, 13.044], [3.107, 3.1, 7.385], [0.102, 6.146, 7.22], [7.594, 2.522, 5.826], [7.888, 10.376, 5.959], [8.624, 1.284, 12.447], [9.104, 5.886, 6.692], [1.35, 9.315, 8.421], [1.909, 1.65, 11.7], [9.698, 0.154, 10.314], [0.96, 5.806, 11.085], [2.081, 4.222, 7.92], [1.308, 1.248, 7.696], [0.946, 4.78, 6.913], [2.177, 1.953, 5.312], [1.481, 3.206, 11.813], [8.712, 1.345, 8.019], [6.531, 9.652, 10.93], [7.343, 9.203, 6.959], [6.665, 4.953, 6.418], [6.029, 1.973, 12.639], [1.139, 9.95, 5.832], [5.155, 10.248, 11.49], [3.996, 5.461, 9.559], [8.544, 0.18, 9.143], [5.803, 9.532, 7.351], [6.145, 2.661, 7.889], [0.892, 7.412, 6.571], [7.179, 6.339, 8.577], [7.872, 3.863, 12.632], [1.407, 3.803, 9.334], [9.838, 0.334, 11.955], [2.012, 0.276, 8.807], [4.918, 3.121, 5.574], [3.298, 4.853, 10.874], [10.025, 1.533, 5.73], [1.876, 0.972, 10.233], [8.777, 8.248, 12.33], [5.211, 4.493, 9.218], [3.613, 2.255, 6.085], [4.708, 6.867, 9.773], [7.438, 9.132, 12.166], [1.582, 10.299, 25.8], [8.588, 8.627, 26.93], [-0.151, 6.191, 25.321], [8.311, 5.567, 22.053], [8.65, 3.319, 24.745], [7.045, 1.461, 22.415], [8.597, 5.201, 25.827], [3.558, 1.768, 22.22], [6.688, 4.512, 22.174], [6.839, 7.382, 27.058], [2.402, 10.289, 22.386], [6.83, 1.67, 24.493], [5.086, 2.235, 26.504], [3.341, 6.958, 23.375], [6.752, 9.252, 23.459], [3.795, 10.453, 16.95], [5.193, 10.9, 21.758], [1.349, 7.546, 21.034], [3.329, 0.9, 26.337], [6.83, 0.899, 26.348], [5.085, 8.636, 26.923], [3.309, 9.328, 23.266], [3.321, 4.318, 24.304], [8.218, 3.033, 22.757], [0.171, 9.546, 23.654], [3.34, 9.822, 27.64], [9.01, 8.319, 21.411], [8.589, 2.231, 26.52], [0.357, 0.831, 22.706], [5.333, 2.862, 19.258], [5.198, 8.04, 23.067], [3.349, 6.194, 25.32], [5.19, 2.874, 22.843], [1.588, 2.235, 26.502], [6.289, 6.422, 23.313], [1.577, 7.728, 25.123], [9.304, 9.754, 19.84], [3.418, 1.789, 24.513], [8.781, 10.911, 22.716], [1.811, 6.622, 18.75], [1.606, 3.309, 24.716], [5.099, 5.208, 25.817], [3.779, 2.347, 20.426], [-0.172, 0.897, 26.347], [5.079, 7.728, 25.117], [3.338, 7.38, 27.06], [8.897, 2.444, 16.833], [-0.166, 9.817, 27.648], [3.768, 4.742, 19.051], [8.683, 8.964, 23.324], [6.828, 9.82, 27.648], [0.288, 0.118, 20.882], [1.598, 5.205, 25.818], [-0.161, 7.376, 27.067], [6.823, 4.279, 24.35], [6.854, 6.192, 25.32], [-0.136, 4.318, 24.285], [5.496, 8.522, 21.087], [2.684, 9.896, 14.84], [5.087, 10.3, 25.788], [4.316, 8.797, 17.927], [0.107, 6.899, 23.282], [2.17, 4.935, 17.595], [9.86, 6.379, 21.376], [5.016, 3.321, 24.849], [1.584, 8.631, 26.928], [2.769, 8.84, 19.342], [5.293, 5.552, 20.905], [-0.187, 1.811, 24.522], [8.591, 7.724, 25.122], [8.582, 10.295, 25.802], [1.63, 8.183, 23.075], [7.266, 10.359, 20.668], [5.763, 9.952, 20.64], [1.424, 5.763, 15.959], [9.222, 6.076, 19.354], [1.216, 7.99, 14.895], [7.535, 9.387, 16.801], [8.706, 1.346, 15.566], [5.154, 10.221, 19.29], [0.394, 5.872, 13.616], [0.595, 6.495, 14.924], [0.265, 8.57, 19.068], [9.264, 1.144, 18.993], [6.98, 1.938, 18.453], [2.172, 2.84, 17.518], [3.299, 7.955, 16.349], [4.656, 2.351, 17.406], [5.111, 10.704, 14.742], [8.437, 2.246, 18.328], [2.786, 8.292, 14.92], [3.203, 1.787, 15.426], [5.033, 5.596, 19.376], [7.708, 2.22, 14.697], [0.258, 4.451, 18.039], [8.467, 7.24, 13.587], [8.364, 9.21, 18.053], [1.578, 7.917, 19.499], [4.909, 6.98, 18.785], [7.234, 6.262, 15.637], [0.09, 4.546, 20.586], [7.58, 10.874, 16.353], [6.124, 4.704, 18.77], [3.849, 10.812, 15.458], [3.583, 4.241, 16.173], [3.507, 7.671, 13.801], [8.281, 7.11, 15.113], [3.426, 2.796, 16.63], [9.875, 4.7, 19.226], [6.637, 2.841, 20.888], [6.125, 8.91, 16.989], [1.668, 2.435, 22.711], [8.723, 3.614, 19.074], [8.178, 8.659, 15.568]]}, "run_times": ["melt and quench of 2 cells with the learned potential PET-MAD, 64 runs (186 atoms): 3,452 to 8,199 s each on 4 vCPUs (AMD EPYC, Intel Xeon).", "r²SCAN relaxation, 126 runs (186 atoms): 158 to 898 s each on 16 vCPUs (AMD EPYC, Intel Xeon).", "HSE06 single point, 4 runs (186 atoms): 742 to 1,096 s each on 16 vCPUs (AMD EPYC)."]}